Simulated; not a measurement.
{"material": "amorphous N₃₄H₃₃Si₃₃ at 2.210 g/cm³", "family": "covalent amorphous films", "design": {"base": "Si", "second": "H", "second_percent": 33, "third": "N", "third_percent": 34, "fourth": null, "fourth_percent": 0, "packing": 86}, "nominal_atomic_percent": {"H": 33.0, "N": 34.0, "Si": 33.0}, "method": "One cell of this glass, which learned potentials quenched from the melt and DFT then relaxed. One cell's values scatter about the glass's. Springs hindered gas molecules from forming while it was hot, and where there is Si they also hinder any O from bonding to C or H. The density is an input. So fast a quench leaves far more dangling bonds than a real film has, and the composition may really crystallise or unmix. VASP then calculated the cells in r²SCAN+rVV10 at one k-point, without spin. A cell counts as relaxed if no force is over 0.15 eV/Å. A learned potential proposes how the ions follow a strain or a field, and directions in which it slides are pinned. That can leave one cell's modulus a fifth too high. The moduli are Voigt's averages, an upper bound. Neighbours are counted within 0.4 Å of the sum of their covalent radii but not across four-membered rings, and their means are over the atoms other than hydrogen. The mean bond length averages each kind of bond's median, and leaves out bonds to hydrogen. The formation energy is from the elements' crystals and molecules, whose runs had their own cutoff and k-meshes, with no correction. The electrons' responses are plain r²SCAN's. The spectrum is of independent electrons on a finer mesh, with the empty bands raised by HSE06's shift. The index is at 633 nm, from ε∞ in a finite field, with that spectrum's dispersion. A defect's absorption can pull a cell's index below √ε∞.", "check_against_measurements": {"summary": "Against measurements on deposited films, at their measured densities, this method's mean error, and its root-mean-square error in a change, were: Young's modulus 15% high and 31% (9 cases, and 4 with no value); index 31% high and 76% (10 cases, and 7 with no value); dielectric constant κ 4% low and 23% (13 cases, and 1 with no value). Over amorphous materials of all sorts, they were 1% high and 2% for 50 bond lengths, and 1% high and 13% for 53 coordination numbers. The index did no better than predicting no change. No formation energy or thermal conductivity was compared.", "properties": {"Young's modulus": {"bar": "missed, with an error in a change of 31%, against a bar of 22% and 143% for predicting no change", "least_change_taken_as_resolved": "37%"}, "dielectric constant κ": {"bar": "missed, with an error in a change of 23%, against a bar of 15% and 40% for predicting no change", "least_change_taken_as_resolved": "27%"}, "mean bond length": {"bar": "missed, with an error in a change of 2.7% among films, against a bar of 2% and 22% for predicting no change", "least_change_taken_as_resolved": "4%"}, "mean coordination number": {"bar": "missed, with an error in a change of 13% (15% among films), against a bar of 10% and 69% for predicting no change", "least_change_taken_as_resolved": "17%"}}, "failed": {"refractive index": "an error in a change of 76%, against a bar of 3.5% and 18% for predicting no change"}}, "atoms_in_the_cell": {"H": 43, "N": 45, "Si": 43}, "density_g_per_cm3": 2.21, "youngs_modulus_gpa": 88.963, "mean_coordination": 3.489, "mean_bond_length_angstrom": 1.747, "formation_energy_ev_per_atom": -0.658, "pressure_gpa": 1.412, "bulk_modulus_gpa": 62.699, "shear_modulus_gpa": 35.205, "failures": [], "structure_from_the_learned_potential": {"cubic_cell_side_angstrom": 11.223, "positions_angstrom": {"H": [[3.607, 2.57, 5.117], [0.996, 7.52, 9.578], [7.416, 1.325, 6.639], [2.925, 8.077, 8.272], [7.863, 6.228, 9.919], [7.189, 11.064, 4.588], [3.573, 5.141, 0.427], [0.623, 0.637, 0.485], [9.599, 5.033, 4.703], [8.055, 1.372, 3.122], [2.301, 0.703, 5.092], [4.619, 6.513, 8.824], [0.308, 6.365, 7.192], [7.539, 0.671, 8.479], [6.379, 7.453, 4.373], [0.604, 10.606, 3.162], [10.784, 3.351, 3.267], [10.529, 1.296, 3.821], [5.502, 7.368, 0.239], [5.322, 3.963, 6.088], [2.403, 6.65, 6.742], [9.554, 0.55, 11.18], [2.924, 0.017, 3.386], [8.647, 0.034, 3.206], [1.777, 8.272, 2.49], [6.094, 5.086, 4.218], [1.576, 3.803, 6.467], [3.75, 9.115, 2.48], [2.655, 8.363, 0.231], [3.025, 4.618, 5.66], [9.397, 10.165, 0.651], [3.229, 3.365, 8.464], [4.198, 9.698, 10.447], [2.813, 4.185, 2.481], [7.722, 0.322, 1.525], [5.567, 8.334, 9.922], [0.654, 9.601, 0.733], [2.843, 5.961, 3.455], [0.931, 6.744, 0.607], [5.561, 4.331, 2.367], [6.137, 5.15, 10.669], [7.068, 9.14, 4.105], [5.306, 7.476, 2.591]], "N": [[7.359, 6.036, 1.609], [11.055, 10.716, 5.624], [9.045, 7.585, 3.247], [4.795, 10.887, 5.429], [0.268, 8.068, 4.593], [9.495, 4.795, 7.701], [9.916, 1.846, 7.007], [6.548, 4.934, 8.136], [0.646, 3.807, 6.866], [1.741, 10.005, 9.612], [6.924, 2.886, 0.843], [0.844, 0.985, 7.934], [4.903, 1.715, 7.232], [1.154, 4.127, 0.444], [9.294, 7.623, 8.496], [2.881, 6.675, 4.171], [3.109, 10.765, 7.257], [8.207, 3.852, 3.052], [8.9, 0.949, 10.516], [9.222, 10.414, 3.292], [5.561, 10.467, 8.483], [2.323, 9.292, 5.043], [0.544, 8.818, 7.369], [2.943, 10.911, 0.856], [10.308, 5.651, 5.088], [3.452, 0.945, 9.586], [1.103, 1.442, 0.095], [6.672, 7.838, 7.765], [5.483, 2.863, 9.779], [7.757, 9.667, 9.919], [10.373, 5.604, 10.229], [8.233, 3.638, 9.855], [9.204, 7.66, 0.315], [6.04, 2.072, 4.451], [7.68, 5.996, 6.095], [9.705, 10.464, 8.104], [4.916, 6.326, 6.218], [10.199, 5.447, 1.788], [9.259, 8.257, 6.089], [3.743, 2.512, 0.69], [9.878, 2.859, 0.836], [7.176, 9.097, 1.508], [5.355, 11.097, 2.661], [10.931, 3.072, 9.448], [5.671, 0.461, 0.008]], "Si": [[7.88, 4.545, 7.053], [9.742, 4.296, 9.311], [2.784, 1.215, 0.104], [9.983, 7.324, 4.748], [10.055, 8.842, 7.593], [3.721, 10.576, 2.364], [0.068, 2.53, 7.855], [5.865, 0.345, 4.268], [4.78, 11.211, 7.139], [10.682, 11.067, 3.965], [1.599, 8.526, 8.689], [6.962, 4.329, 1.932], [1.867, 8.025, 3.93], [0.741, 9.248, 5.73], [1.977, 9.665, 0.072], [6.259, 6.22, 5.125], [0.148, 2.83, 11.091], [9.8, 3.833, 2.299], [0.114, 5.541, 0.452], [6.603, 4.192, 9.655], [9.196, 6.834, 10.007], [8.188, 7.35, 7.098], [5.462, 2.229, 0.15], [8.194, 9.07, 3.194], [10.648, 0.305, 7.102], [2.816, 4.016, 1.013], [6.258, 7.396, 1.483], [4.96, 2.614, 5.703], [9.001, 6.655, 1.777], [2.149, 0.085, 8.545], [6.438, 10.882, 1.369], [8.415, 2.356, 6.288], [8.501, 11.108, 9.21], [8.442, 2.504, 11.127], [6.426, 9.022, 8.973], [5.639, 6.393, 7.777], [7.749, 2.463, 4.068], [4.287, 2.365, 8.684], [3.047, 10.736, 5.522], [8.436, 9.17, 0.197], [3.289, 6.066, 5.74], [4.783, 10.925, 9.959], [10.854, 5.19, 6.67]]}}, "structure_relaxed_by_dft": {"cubic_cell_side_angstrom": 11.223, "positions_angstrom": {"H": [[3.658, 2.526, 5.106], [1.097, 7.514, 9.591], [7.43, 1.317, 6.687], [3.003, 8.127, 8.219], [7.843, 6.29, 9.962], [7.139, 11.004, 4.417], [3.477, 5.253, 0.551], [0.598, 0.638, 0.489], [9.787, 4.949, 4.722], [8.081, 1.298, 3.13], [2.281, 0.763, 5.051], [4.597, 6.502, 8.783], [0.354, 6.353, 7.31], [7.555, 0.621, 8.487], [6.374, 7.376, 4.227], [0.626, 10.644, 3.211], [10.825, 3.295, 3.229], [10.458, 1.272, 3.859], [5.855, 7.41, 0.111], [5.296, 3.999, 6.107], [2.431, 6.628, 6.686], [9.348, 0.485, 0.1], [2.844, 11.09, 3.371], [8.669, 11.097, 2.977], [1.766, 8.365, 2.495], [6.133, 4.983, 4.271], [1.553, 3.673, 6.408], [3.801, 9.088, 2.424], [2.656, 8.42, 0.235], [3.076, 4.625, 5.533], [9.358, 10.162, 0.734], [3.137, 3.418, 8.296], [4.063, 9.796, 10.33], [2.651, 4.202, 2.553], [7.441, 0.017, 1.327], [5.433, 8.34, 9.887], [0.615, 9.642, 0.692], [3.059, 6.121, 3.334], [0.938, 6.748, 0.575], [5.576, 4.34, 2.452], [6.229, 5.308, 10.644], [7.258, 9.019, 4.393], [5.195, 7.244, 2.41]], "N": [[7.423, 5.957, 1.656], [11.029, 10.678, 5.652], [9.156, 7.46, 3.373], [4.798, 10.989, 5.421], [0.357, 8.033, 4.657], [9.508, 4.763, 7.699], [9.907, 1.828, 7.008], [6.596, 4.99, 8.092], [0.699, 3.779, 6.942], [1.747, 10.029, 9.588], [6.867, 2.976, 0.82], [0.805, 0.96, 7.943], [4.937, 1.765, 7.271], [1.094, 4.128, 0.422], [9.311, 7.601, 8.518], [2.965, 6.748, 4.126], [3.11, 10.848, 7.237], [8.243, 3.788, 3.063], [8.852, 0.932, 10.556], [9.245, 10.318, 3.309], [5.574, 10.492, 8.488], [2.354, 9.334, 5.072], [0.581, 8.816, 7.404], [2.902, 10.96, 0.841], [10.436, 5.598, 5.163], [3.371, 1.052, 9.545], [1.068, 1.448, 0.098], [6.693, 7.858, 7.775], [5.314, 3.141, 9.769], [7.751, 9.597, 10.01], [10.328, 5.574, 10.234], [8.176, 3.608, 9.82], [9.292, 7.653, 0.348], [6.115, 2.102, 4.492], [7.728, 6.016, 6.057], [9.693, 10.428, 8.145], [4.961, 6.351, 6.17], [10.219, 5.427, 1.792], [9.345, 8.21, 6.125], [3.646, 2.63, 0.689], [9.822, 2.876, 0.813], [7.413, 8.706, 1.793], [5.241, 0.08, 2.607], [10.881, 3.045, 9.451], [5.53, 0.785, 11.1]], "Si": [[7.908, 4.571, 7.021], [9.698, 4.269, 9.323], [2.767, 1.271, 0.104], [10.091, 7.257, 4.805], [10.093, 8.816, 7.631], [3.734, 10.556, 2.319], [0.052, 2.501, 7.876], [5.834, 0.387, 4.173], [4.797, 0.031, 7.15], [10.65, 11.036, 3.988], [1.672, 8.54, 8.693], [6.976, 4.316, 1.978], [1.922, 8.084, 3.929], [0.78, 9.246, 5.769], [1.959, 9.715, 0.057], [6.305, 6.197, 5.076], [0.095, 2.814, 11.092], [9.821, 3.821, 2.288], [0.091, 5.554, 0.44], [6.584, 4.297, 9.64], [9.199, 6.857, 10.054], [8.21, 7.363, 7.109], [5.349, 2.442, 0.119], [8.246, 8.923, 3.324], [10.619, 0.27, 7.125], [2.72, 4.081, 1.071], [6.345, 7.335, 1.49], [5.0, 2.625, 5.721], [9.029, 6.658, 1.832], [2.154, 0.124, 8.544], [6.036, 10.772, 1.073], [8.423, 2.333, 6.291], [8.477, 11.047, 9.28], [8.367, 2.494, 11.13], [6.389, 9.023, 9.026], [5.643, 6.429, 7.747], [7.803, 2.41, 4.06], [4.217, 2.471, 8.657], [3.056, 10.813, 5.49], [8.388, 9.131, 0.373], [3.34, 6.076, 5.67], [4.768, 11.003, 9.978], [10.928, 5.168, 6.75]]}}, "run_times": ["melt and quenches on learned NEPs in LAMMPS, and an anneal on PET-MAD-S 1.6, 6 runs (129 to 131 atoms): 5,701 to 7,152 s each on 4 vCPUs (AMD EPYC).", "r²SCAN+rVV10 relaxation in VASP, 6 runs (129 to 131 atoms): 1,120 to 1,937 s each on 16 vCPUs (AMD EPYC).", "r²SCAN response to a field in VASP, 4 runs (129 to 131 atoms): 1,012 to 2,135 s each on 16 vCPUs (AMD EPYC).", "r²SCAN+rVV10 force constants in VASP, 3 runs (129 to 131 atoms): 643 to 1,249 s each on 16 vCPUs (AMD EPYC, Intel Xeon).", "r²SCAN+rVV10 elastic constants in VASP, 6 runs (129 to 131 atoms): 1,106 to 1,511 s each on 16 vCPUs (AMD EPYC).", "HSE06 levels in VASP, 4 runs (129 to 131 atoms): 97 to 163 s each on 16 vCPUs (AMD EPYC, Intel Xeon).", "r²SCAN optical spectrum in VASP, 4 runs (129 to 131 atoms): 473 to 687 s each on 16 vCPUs (AMD EPYC).", "r²SCAN+rVV10 force constants in VASP, with no result: 465 s on 16 vCPUs (AMD EPYC)."]}